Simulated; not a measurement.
{"formula": "LiLa2AgO2S2", "space_group": "P-4m2", "property": "orbital make-up of the electronic states", "method": {"name": "r²SCAN, with Löwdin's projections of the states", "program": "our DFT code", "known_error": "In our tests on 61 crystals, our DFT code and VASP agreed within 0.05 eV on a centre and 1 point on a share nine times in ten, but another choice of orbitals often changes a share by 10 to 60% of itself, and typically moves a centre by 0.1 eV, or by 0.3 for an early metal's d and 0.7 for a metal's p."}, "notes": ["Our DFT code projects the states on free atoms' orbitals, made orthogonal by Löwdin's method, and our own script averages over energy, so counts and shares are approximate.", "A shell's centre is the mean energy of the middle 80% of its filled states, over all its element's atoms, and its marks are the means around their 10% and 90% points. Its count includes its share of the bonds, so a formally empty shell has one too.", "What a shell has below the lowest energy that is counted, as in the 2s bands of N, O and F, is left out, so its count can be short.", "Energies are from the valence-band top, and states are counted down to −12 eV. A shell may have gaps between its marks, so its centre is a mean and needn't be a level. Weight in a distant band can pull a mark far out, and the centre too.", "The shares of the highest filled and the lowest empty state are means over any states that are degenerate with them. Those within 0.3 eV can differ, since a flatter band nearby can outweigh that state.", "The d shell of La is wide enough to take in part of the neighbours' states, so its weight in the filled states can be too high.", "The f shell of La is empty in the free atom, so its count is mixed in from other states, and its weight in the filled states depends much on the projection.", "r²SCAN puts the empty f levels of La too low, so their share of the lowest empty states can be too high.", "The remaining notes are on the crystal's structure and ground state.", "r²SCAN puts Cu's and Ag's filled d levels too high, so such a compound's gap is typically 0.6 to 1.1 eV too narrow, and can close."], "caution": "Some of these results are doubtful; see the notes after them.", "structure": {"cell": {"a": 4.048, "c": 8.917}, "sites": [["Li", "1a", 0, 0, 0], ["Ag", "1b", 0.5, 0.5, 0], ["La", "2g", 0, 0.5, 0.3612], ["O", "1c", 0.5, 0.5, 0.5], ["O", "1d", 0, 0, 0.5], ["S", "2g", 0, 0.5, 0.8228]], "relaxed_in": "r²SCAN", "starting_structure": "a calculated one from the Open Quantum Materials Database"}, "values": {"filled_shells": {"Ag 4d": {"electrons_per_atom": 9.8, "centre_eV": -3.61, "lower_mark_eV": -4.4, "upper_mark_eV": -1.3}, "La 5d": {"electrons_per_atom": 1.2, "centre_eV": -3.09, "lower_mark_eV": -4.1, "upper_mark_eV": -1.7}, "La 4f": {"electrons_per_atom": 0.2, "centre_eV": -2.24, "lower_mark_eV": -3.4, "upper_mark_eV": -0.9}, "O 2p": {"electrons_per_atom": 4.7, "centre_eV": -2.72, "lower_mark_eV": -3.6, "upper_mark_eV": -1.7}, "S 3p": {"electrons_per_atom": 5.0, "centre_eV": -2.27, "lower_mark_eV": -4.3, "upper_mark_eV": -0.6}}, "shares_within_0.3_eV_of_the_valence_band_top_percent": {"S 3p": 67, "Ag 4d": 22, "O 2p": 5, "La 5d": 2, "La 4f": 1, "the rest": 3}, "shares_within_0.3_eV_of_the_conduction_band_bottom_percent": {"La 5d": 18, "La 4f": 14, "S 3p": 13, "O 2p": 1, "the rest": 53}, "shares_of_the_highest_filled_state_percent": {"S 3p": 68, "Ag 4d": 21, "O 2p": 7, "La 5d": 1, "La 4f": 1, "the rest": 2}, "shares_of_the_lowest_empty_state_percent": {"La 5d": 14, "S 3p": 12, "La 4f": 8, "the rest": 65}}, "ground_state": {"method": "r²SCAN", "program": "our DFT code", "energy_above_hull_meV_per_atom": 1, "magnetic_order": "none"}, "notes_on_the_results": {"notes": ["The rest of the states lies in shells that aren't named, such as most elements' outer s, or in no orbital, as between the atoms. At the conduction-band bottom it is so large that the named shells are a poor description. Most metals' empty p shells aren't projected on, so their neighbours' counts and shares take in part of that weight."]}, "run_times": {"this_property": ["Our DFT code, r²SCAN single point with density of states (8 atoms, 108 k-points, 1,372-point k-mesh for the density of states): 12 s on 16 vCPUs (Intel Xeon)."]}}